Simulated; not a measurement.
{"formula": "Pd12InSn3", "space_group": "P4/mmm", "property": "optical response and colour of a metal", "method": {"name": "r²SCAN", "program": "dft", "known_error": "In our tests on 21 metals, its reflectance near 633 nm missed the measured one by 4 percentage points in the median, but by 19 to 28 in copper, TiN and AuAl₂, and in an earlier test by 38 in VN."}, "notes": ["The spectrum is that of independent particles, without local fields or spin–orbit coupling. The free electrons' damping isn't calculated, but taken as 0.1 eV. The transitions between bands are smeared by 0.1 eV, and their lifetimes, which would smooth peaks and dips, are left out.", "A reflectance is a flat surface's at normal incidence, and the colour is that of its mirror reflection in daylight. They and ε are means over polarisations. The film is free-standing and has that mean ε, and the sunlight is AM1.5G. The sphere is far smaller than the wavelength, and a value for a range is a mean over photon energy.", "The lowest plasmon is taken as the first energy at which ε₁ rises through zero with an ε₂ under 2, or under 5 if that zero is sharp."], "structure": {"cell": {"a": 4, "c": 16.01}, "sites": [["Pd", "1a", 0, 0, 0], ["Pd", "1b", 0, 0, 0.5], ["Pd", "2g", 0, 0, 0.2511], ["Pd", "4i", 0, 0.5, 0.126], ["Pd", "4i", 0, 0.5, 0.3752], ["In", "1c", 0.5, 0.5, 0], ["Sn", "1d", 0.5, 0.5, 0.5], ["Sn", "2h", 0.5, 0.5, 0.2487]], "relaxed_in": "r²SCAN", "starting_structure": "a calculated one from the Alexandria database"}, "values": {"unscreened_plasma_energy_of_free_electrons_eV": 3.26, "least_unscreened_plasma_energy_over_polarisations_eV": 2.87, "polarisation_of_plasmon_and_onset": "across c", "lowest_plasmon_eV": null, "interband_onset_eV": null, "reflectance_percent": {"450 nm": 63, "550 nm": 66, "633 nm": 67, "650 nm": 68}, "permittivity_at_633_nm": {"ε1": -11, "ε2": 32}, "interband_ε2": {"0.5 eV": 37, "0.75 eV": 29, "1 eV": 32, "1.25 eV": 46, "1.5 eV": 51, "2 eV": 30, "3 eV": 11, "5 eV": 5.3}, "plasmonic_quality_−ε1/ε2_at_633_nm": 0.34, "colour_CIELAB": {"L*": 85, "a*": 0, "b*": 3, "C*": 3}, "sunlight_absorbed_by_an_opaque_piece_percent": 36, "daylight_through_a_10_nm_film_percent": 16, "width_of_hyperbolic_range_eV": 0.0, "absorption_of_a_small_sphere_in_water_um2_per_um3": {"400 to 700 nm": 14, "700 to 1350 nm": 2.7}, "mean_interband_ε2_from_800_to_2500_nm": 38}, "ground_state": {"method": "r²SCAN", "program": "dft", "energy_above_hull_meV_per_atom": 10, "magnetic_order": "none"}, "notes_on_the_results": {"notes": ["The free electrons' plasma energy is 3.26 eV (3.4 across c and 2.9 along c). The plasmon is given for light polarised across c, where the crystal conducts best. That polarisation's ε₁ first rises through zero at 0.59 eV, but with an ε₂ of 36 that is too damped to count as a plasmon. That polarisation has no plasmon up to 24 eV.", "Up to 8 eV, the mean ε₂ of the transitions between bands has a local peak of 51 at 1.5 eV. For light polarised across c, the ε₂ of the transitions between bands is already over 1 at 0.3 eV, the lowest energy that is looked at, so no onset is given.", "The absorption of a small sphere of it in water has no strong, clear peak between 0.5 and 5 eV, but rises to 81 μm² per μm³ by 5 eV. The sphere's plasmon needs ε₁ near −3.5 and a small ε₂."]}, "run_times": {"this_property": ["r²SCAN single point with independent-particle optics (16 atoms, 256 k-points, 128-point k-mesh for the optics, 275 bands, k·p interpolation between the k-points): 10 min on 4 vCPUs (Intel Xeon)."]}}